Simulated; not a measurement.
{"formula": "KAgPu2S4", "space_group": "Cmcm", "property": "relaxed structure and formation energy", "method": {"name": "r²SCAN", "program": "dft", "known_error": "On compounds of Pa to Cm in our tests, with or without rVV10, it missed over 50 measured formation enthalpies by 0.07 to 0.08 eV per atom and 147 volumes by 2.2% on average."}, "notes": ["A learned potential took the relaxation's first steps, and DFT finished it. No distortion of lower symmetry was looked for, except any that an order of spins or orbitals brings, so the crystal may be unstable against one.", "The values with spin–orbit coupling rest on a further run, with no atom moved and the spins started along c. All the others leave it out. With Pa to Cm we haven't tested the coupling's effect on the formation energy against measurement, and it can differ much between functionals and between programs.", "The hull is built from a list of measured and predicted phases of these elements, in the same method. Most of those were relaxed by a learned potential and then loosely by DFT, which in a few left the potential's cell as it was.", "In our tests the cohesive energies of 22 transition metals missed by 0.4 eV per atom on average, and a compound carries its elements' errors in proportion.", "In our tests the cohesive energies of Th to Cm missed by up to 1 eV per atom.", "The density takes Pu's mass number as 244.", "A label such as S1 counts that element's sites, in the structure's order.", "The formation energy is relative to bcc K, fcc Ag, distorted δ-Pu (not its usual form, antiferromagnetic in r²SCAN, unlike the real metal) and orthorhombic S₈.", "Our list of phases has no other structure of this formula, so none was compared.", "A partly filled 5f shell has several states in r²SCAN, and a calculation can end in one that is up to 0.1 eV per atom above the lowest, with another gap and another ranking of the magnetic orders.", "The moments on plutonium are the spins alone, without the orbital moment, which opposes the spin and is usually as large or larger. The real moments on plutonium, and their order, may be quite different, or they may vanish. With five 5f electrons plutonium's real moment is about 1 μB at most, and with six it is zero, so a larger spin here doesn't mean a larger real moment.", "Plutonium has no stable isotope, so this crystal is radioactive.", "r²SCAN can choose the wrong magnetic order, or give one to a crystal that really has none."], "caution": "Some of these results are doubtful; see the notes after them.", "structure": {"cell": {"a": 4.12, "b": 13.814, "c": 14.191}, "sites": [["K", "4c", 0, 0.1165, 0.25], ["Ag", "4c", 0, 0.8408, 0.25], ["Pu", "8f", 0, 0.3698, 0.0627], ["S", "4a", 0, 0, 0], ["S", "4c", 0, 0.4451, 0.25], ["S", "8f", 0, 0.2612, 0.604]], "relaxed_in": "r²SCAN", "before_relaxation": {"source": "a calculated one from the Alexandria database", "space_group": "Cmcm", "cell": {"a": 4.098, "b": 13.534, "c": 14.175}, "sites": [["K", "4c", 0, 0.114, 0.25], ["Ag", "4c", 0, 0.836, 0.25], ["Pu", "8f", 0, 0.3689, 0.0627], ["S", "4a", 0, 0, 0], ["S", "4c", 0, 0.4418, 0.25], ["S", "8f", 0, 0.263, 0.6011]]}}, "values": {"formation_energy_eV_per_atom": -1.7, "energy_above_hull_meV_per_atom": 6, "cohesive_energy_eV_per_atom": 4.45, "band_gap_eV": 0.55, "gap_is_direct": false, "least_direct_gap_eV": 0.56, "density_g_per_cm3": 6.28, "volume_Å3_per_atom": 25.24, "magnetic_order": "antiferromagnetic", "kind_of_order_is_decided_in_this_method": false, "net_moment_μB_per_formula_unit": 0.0, "formation_energy_with_spin_orbit_eV_per_atom": -1.675, "band_gap_with_spin_orbit_eV": 0.48, "dimensions_of_bonding": 3, "is_polar": false, "nearest_neighbours_Å": {"Ag–S": 2.51, "Pu–S": 2.8, "K–S": 3.14}, "neighbours": {"K": "8 S (2 at 3.14, 4 at 3.37 and 2 at 3.90 Å) and 3 Ag (2 at 3.72 and 1 at 3.81 Å) [1 more S at 4.54 Å]", "Ag": "4 S at 2.51 Å and 4 Pu at 3.39 Å [AgS₄ tetrahedron]", "Pu": "6 S (3 at 2.80, 1 at 2.85 and 2 at 2.88 Å) and 2 Ag at 3.39 Å [PuS₆ octahedron, angles 80 to 95°]", "S1": "4 Pu at 2.88 Å and 2 K at 3.90 Å", "S2": "2 Ag at 2.51 Å (110° apart), 2 Pu at 2.85 Å and 2 K at 3.14 Å", "S3": "1 Ag at 2.51 Å, 3 Pu at 2.80 Å and 2 K at 3.37 Å"}, "lowest_mixture_of_other_formulas": [{"formula": "KAgPuS3", "space_group": "Cmcm", "share_of_atoms": 0.375, "formation_energy_eV_per_atom": -1.414, "structure_is_by_analogy": true}, {"formula": "Pu2S3", "space_group": "Pnma", "share_of_atoms": 0.312, "formation_energy_eV_per_atom": -2.167, "structure_is_by_analogy": true}, {"formula": "KPuS2", "space_group": "R-3m", "share_of_atoms": 0.25, "formation_energy_eV_per_atom": -1.993, "structure_is_by_analogy": true}, {"formula": "Ag", "share_of_atoms": 0.062}], "energy_above_that_mixture_meV_per_atom": 6}, "notes_on_the_results": {"notes": ["Through its 4 S, Ag shares edges with 4 Pu, and corners with 2 Ag (Ag–S–Ag 110°) and 2 Pu. Through its 6 S, Pu shares edges with 2 Ag and 5 Pu, and corners with 1 Ag and 3 Pu (Pu–S–Pu 137 to 180°). That count leaves out K.", "The magnetic order is undecided, since the lowest states are too close to rank with confidence.", "The gap depends on the order: in r²SCAN and on the same k-points, another state, with a net moment of 10.0 μB per formula unit, has a gap that is 0.40 eV narrower.", "Its gap is called direct or indirect in the zone of the magnetic cell, which is twice as large as the crystal's primitive cell and folds its bands. r²SCAN puts the filled 5f levels of plutonium too high and the empty ones too low, so the real gap may be much wider than r²SCAN's.", "Spin–orbit coupling changes the gap by at most a third, and on average narrows the direct gaps by under a third of the least one, so the bands are taken not to be inverted by it. Its band edges weren't searched for again with spin–orbit coupling, so its gap with that may be too wide."]}, "run_times": {"relaxation_and_ground_state": ["The learned potential PET-OMat, first guess at the structure, which DFT may not use (16 atoms): 11 s on 4 vCPUs (Intel Xeon).", "r²SCAN single point, 4 runs (16 atoms, spin-polarised): from 72 s (24 k-points) to 2.6 min (48 k-points, light settings) on 4 vCPUs (Intel Xeon), summing to 8.0 min.", "r²SCAN single point, 13 runs (spin-polarised): from 46 s (32 atoms, 24 k-points, light settings) to 2.0 min (32 atoms, 48 k-points) on 16 vCPUs (Intel Xeon), summing to 16 min.", "r²SCAN relaxation (16 atoms, 96 k-points, spin-polarised, 6 steps): 4.4 min on 16 vCPUs (Intel Xeon).", "r²SCAN single point with band energies, 3 runs (32 atoms, spin-polarised): from 88 s (20 k-points, bands at 12 k-points) to 5.1 min (48 k-points, bands at 66 k-points) on 16 vCPUs (Intel Xeon), summing to 9.0 min.", "r²SCAN+SOC single point with band energies (32 atoms, 20 k-points, bands at 12 k-points): 29 min on 16 vCPUs (Intel Xeon).", "Together these used 16 vCPU-hours."]}}